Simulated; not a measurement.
{"formula": "BeGeAs2", "space_group": "I-42d", "property": "refractive index and optical absorption", "method": {"name": "r²SCAN by independent particles, moved to HSE06's gap, without excitons, local fields, phonons or spin–orbit coupling", "program": "dft", "known_error": "In our tests on 54 crystals with direct gaps over 1.2 eV, it missed the refractive index measured below the gap by 3% on average, while Abbe numbers were about a quarter too high, and absorption near the edge was often only half the measured."}, "notes": ["The onsets share the error of HSE06's gap. In our tests on 150 semiconductors to which it gave 1 to 4 eV, HSE06 missed the measured gap by 0.3 eV on average, and was up to about 1 eV too narrow in ionic ones.", "Coordinates of k are in the reciprocal axes of the conventional cell."], "caution": "Some of these results are doubtful; see the notes after them.", "structure": {"cell": {"a": 5.399, "c": 10.85}, "sites": [["Be", "4a", 0, 0, 0], ["Ge", "4b", 0, 0, 0.5], ["As", "8d", 0.2217, 0.25, 0.125]], "relaxed_in": "r²SCAN", "starting_structure": "a calculated one from the Materials Project"}, "values": {"refractive_index_at_long_wavelengths": 3.26, "electronic_permittivity": 10.6, "refractive_index_at_589_nm": 3.82, "refractive_index_at_589_nm_by_polarisation": {"across c": 3.85, "along c": 3.77}, "birefringence_at_long_wavelengths": 0.049, "birefringence_at_589_nm": 0.079, "abbe_number": null, "onset_of_direct_absorption_at_1_per_μm_eV": 2.26, "onset_above_band_gap_eV": 0.96, "onset_of_direct_absorption_at_10_per_μm_eV": 2.54, "direct_absorption_at_589_nm_per_μm": 0.015, "efficiency_of_an_ideal_solar_cell_0.5_μm_thick_by_direct_absorption_percent": 8.6}, "ground_state": {"method": "r²SCAN", "program": "dft", "energy_above_hull_meV_per_atom": 0, "magnetic_order": "none"}, "notes_on_the_results": {"notes": ["Every transition is moved up by 0.33 eV, which makes the least direct gap 1.71 eV, as in HSE06. The band gap in HSE06 is 1.30 eV, and without phonons nothing is absorbed between the two.", "The transition across r²SCAN's least direct gap, at a point near k = (0, 0, 0.08), is forbidden or nearly so: its Kane energy 2|p|²/m is under 0.01 eV. The first transition at that point whose mean Kane energy is 1 eV or more lies 0.58 eV higher.", "Direct absorption that is under 1 per μm, but can still matter in a thick piece, begins at the least direct gap of 1.71 eV.", "The polarisations' onsets lie close together: their spread, from where one reaches 1 per μm to where all do, is 0.03 eV.", "Up to 9 eV, the mean ε₂, smoothed, has peaks of 12 at 3.0 eV and 20 at 4.8 eV.", "Light of 589 nm lies above the direct gap, so the index there is the real part of a complex one, which we haven't tested and which can change fast with the wavelength. The mean index rises by 1.0092 from 656 to 486 nm, for an Abbe number of 2.8, which doesn't count, since the crystal absorbs at or near those wavelengths.", "Sunlight (AM1.5G) offers 35.9 mA/cm² above the band gap of 1.30 eV, of which a film 500 nm thick on a mirror, with no reflection at its front, absorbs 9.7. With only the radiative loss of a perfect absorber with that gap, a film's efficiency would be 8.6%. That counts only direct absorption. With so indirect a gap a real film also absorbs with a phonon's help, as silicon does, and could be far more efficient.", "Spin–orbit coupling, which is left out, narrows the least direct gap by 0.12 eV, and may move the onsets by as much.", "The remaining notes are on the crystal's structure and ground state.", "At its size, the gap in r²SCAN is typically 20 to 40% too narrow, by our tests, and can be under half the real one."]}, "run_times": {"this_property": ["HSE06 single point with band energies (8 atoms, 5×5×5 k-mesh, bands at 4 k-points): 1.8 min on 16 vCPUs (Intel Xeon).", "r²SCAN single point with independent-particle optics, 2 runs (8 atoms, 200 k-points): 15 s (1 k-point for the optics, 12 empty bands) and 4.2 min (32 empty bands) on 4 vCPUs (AMD EPYC).", "Together these used 46 vCPU-minutes."]}}